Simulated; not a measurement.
{"formula": "MgMoF5", "space_group": "C2/c", "property": "a calculation that gave no result", "of": {"calculation": "magnetocrystalline anisotropy", "settings": {"functional": "r2SCAN", "self-consistent": false}}, "method": {"name": "magnetocrystalline anisotropy, for the crystal as relaxed in r²SCAN+U (U = 2.7 eV on Mo)", "program": "dft"}, "notes": ["The remaining notes are on the crystal's structure and ground state.", "The gap in r²SCAN+U may be too narrow, but a U on Mo or W can also open a gap in a crystal that is really a metal.", "r²SCAN+U can choose the wrong magnetic order, or give one to a crystal that really has none."], "caution": "The crystal's structure or ground state is in some doubt; see the notes after the results.", "structure": {"cell": {"a": 8.637, "b": 6.405, "c": 7.533, "beta": 115.15}, "sites": [["Mg", "4e", 0, 0.4783, 0.25], ["Mo", "4a", 0, 0, 0], ["F", "4e", 0, 0.1427, 0.25], ["F", "8f", 0.0198, 0.3112, 0.9488], ["F", "8f", 0.243, 0.4543, 0.3557]], "relaxed_in": "r²SCAN+U (U = 2.7 eV on Mo)", "starting_structure": "a calculated one from the Alexandria database"}, "ground_state": {"method": "r²SCAN+U", "program": "dft", "energy_above_hull_meV_per_atom": 69, "magnetic_order": "antiferromagnetic"}, "notes_on_the_results": {"notes": ["The anisotropy is not settled, since second variation couldn't be solved, and self-consistent runs alone aren't made for an order of so low a symmetry. The finest k-mesh has 63 points, with a smearing of 0.05 eV.", "The remaining notes are on the crystal's structure and ground state.", "In rougher runs, whose k-points may differ, another magnetic order lies only 2.4 meV per Mo above the one that is given, and has a gap in r²SCAN+U that is about 0.3 eV narrower."]}, "run_times": {"this_calculation": ["r²SCAN single point with force-theorem magnetic anisotropy, stopped by an error (14 atoms, 63 k-points, spin-polarised): 28 s on 16 vCPUs (AMD EPYC).", "r²SCAN single point (14 atoms, 63 k-points, spin-polarised): 13 s on 16 vCPUs (AMD EPYC).", "pymatgen, Ewald sums of magnetic dipoles: 1 s on 4 vCPUs (Intel Xeon).", "Together these used 11 vCPU-minutes."]}}